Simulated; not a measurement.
{"formula": "MoS2", "space_group": "P6_3/mmc", "property": "point defect", "of": {"defect": "interstitial Pt"}, "method": {"name": "HSE06 supercell at one k-point, with the atoms relaxed from where r²SCAN+rVV10 left them after a search in PBEsol, and corrected for its size, with r²SCAN+rVV10's changes of energy in a larger supercell of 114 atoms", "program": "VASP 6.6.1, with our DFT code for the band gap and the permittivities, and pydefect 0.10.1 for the correction", "known_error": "Twelve levels of V to Ni in five semiconductors, none an oxide or halide, lay 0.2 eV too near the valence band on average and up to 0.75; those tests had no larger supercell, no relaxation in the hybrid and no 4d or 5d guest. This method failed a later check on impurities of many sorts, though it would have passed without the cases in Ge. It missed 11 of 52 measured levels, and we allowed at most a fifth. With each missed one put at a band edge, it was off by 17% of the gap on average, and a guess of mid-gap by 24%. That leaves out 54 more, which it hadn't settled or hadn't been run for. Of the 33 in hosts other than Ge it missed 2, and was off by 9%, against that guess's 24%."}, "notes": ["Charges from +4 to 0 were calculated, in a supercell of 54 atoms whose images lie 9.5 Å apart. There, at one mean-value k-point, away from Γ, VASP relaxed 13 defect structures with PBEsol, and then, with r²SCAN+rVV10, the best at each charge that the defect held. A relaxation stops, often at its first step in the second functional, once it is predicted to gain under 4 meV more in the first or 8 meV in the second, and that gain is counted. One that runs out of steps may have up to 50 meV left. The size correction (after Kumagai and Oba) uses a static permittivity of 5.8 to 14.8 by axis.", "Each charge's spin was chosen at a k-point that splits degenerate levels, and in PBEsol unless another came close there, so a higher one may be the true one. Only its likeliest places were calculated, so a lower one may have been missed. Only the nearest neighbours are listed, so longer bonds may be left out.", "Spin–orbit coupling is left out, though it is strong in the 5d shell of Pt, so any level or spin that involves that shell is less sure."], "caution": "Some of these results are doubtful; see the notes after them.", "structure": {"cell": {"a": 3.173, "c": 12.435}, "sites": [["Mo", "2c", "1/3", "2/3", 0.25], ["S", "4f", "1/3", "2/3", 0.6249]], "relaxed_in": "r²SCAN+rVV10", "starting_structure": "a measured one from the Crystallography Open Database"}, "values": {"host_band_gap_eV": 1.45, "stable_charges": [0], "further_charges_may_be_stable": true, "transition_levels": []}, "ground_state": {"method": "r²SCAN+rVV10", "program": "our DFT code", "energy_above_hull_meV_per_atom": 0, "magnetic_order": "none"}, "notes_on_the_results": {"notes": ["VASP then relaxed the perfect cell and three of the defect's structures in HSE06, on the same lattice but without dispersion forces. The perfect cell's atoms moved by up to 0.02 Å, which gained 0.19 eV, and the defect's structures were given the same moves beforehand. The valence-band top is the perfect cell's highest level, moved by r²SCAN's step from its k-point to the true top. The gap of 1.45 eV is HSE06's by our DFT code on r²SCAN's structure, less the 0.02 eV by which relaxing narrowed it at the cell's k-point.", "A charge of +1 isn't counted, since its last carriers may belong to the host, and stay near the defect only in so small a cell. But it may be a real state of the defect.", "With r²SCAN+rVV10, VASP also relaxed the states that are stable or nearly so in a larger supercell, of 114 atoms whose images lie 13.8 Å apart, and corrected them likewise. That changed their energies by +0.10 eV at +1 and +0.03 eV at 0. HSE06 wasn't run in that cell, and its energies at those charges are given the same changes.", "As the Fermi level rises through the gap, the defect's charge seems to go from +1 to 0. (+1/0) isn't settled, and came out 0.04 eV above the valence-band top and 1.41 eV below the conduction-band bottom. No negative state was found to be stable in the gap.", "Counting from the valence-band top, the study from r²SCAN+rVV10's energies, in HSE06's gap of 1.47 eV on r²SCAN's structure, has no level in the gap.", "At a charge of +1, with one unpaired electron and 55% of the atoms' spin on one Pt and five Mo, it has 4 S at 2.19 to 2.32 Å. At a charge of 0, it has 4 S at 2.18 to 2.33 Å.", "The defect's own relaxation in HSE06 gained 0.02 eV at +2, 0.01 eV at +1 and 0.01 eV at 0.", "Where Pt has a partly filled d or f shell, its levels are less sure, since its starting structures and spins come from semilocal functionals, and a hybrid too can misplace such a shell. No run was made at a negative charge, since the search stops where PBEsol shows no level of the defect's own for more electrons, so such a state isn't ruled out.", "The functionals r²SCAN+rVV10 and HSE06 agree that this defect stays neutral, with no donor or acceptor level. Further charges may be stable in each. These results aren't independent: the hybrid starts from r²SCAN+rVV10's structures and spins and tries no other charge, and r²SCAN+rVV10 takes HSE06's band edges. The defect wasn't calculated in DD-RSH-CAM.", "Across a series of dopants between the atoms in this crystal, r²SCAN+rVV10 and HSE06 mostly agree on the trend of the levels that both give as values. Among 18 dopants, 64 pairs of those levels have the same charges and lie at least 5% of the gap apart in some functional, and both put 55 of these pairs in the same order. That leaves out any level that one of them doesn't settle, on which they may agree less. On whether a dopant can turn positive, negative, both or neither anywhere in the gap, they agree for 22 of the 23 whose stable charges both give. DD-RSH-CAM has too few of those levels to be compared.", "The remaining notes are on the crystal's structure and ground state.", "At its size, the gap in r²SCAN+rVV10 is typically 20 to 40% too narrow, by our tests, and can be under half the real one."]}, "run_times": {"this_property": ["Our DFT code, r²SCAN single point, 2 runs (6 atoms): 4 s (98 k-points) and 9 s (432 k-points) on 4 vCPUs (Intel Xeon).", "Our DFT code, r²SCAN single point with band energies, 4 runs (6 atoms): from 7 s (98 k-points, bands at 8 k-points) to 11 s (98 k-points, bands at 79 k-points) on 4 vCPUs (Intel Xeon), summing to 34 s.", "Our DFT code, HSE06 single point with band energies (6 atoms, 243 k-points, bands at 4 k-points): 47 s on 16 vCPUs (Intel Xeon).", "Our DFT code, r²SCAN DFPT Γ-point phonons, permittivity and Born charges with their ground state (6 atoms, 243 k-points, further k-points of its own for the field's response): 12 s on 16 vCPUs (Intel Xeon).", "pydefect, finite-size charge corrections, 15 runs: 2 to 3 s each on 4 vCPUs (AMD EPYC), summing to 38 s.", "Its runs, timed or not, include those on the perfect crystal, and the semilocal search for the defect's structures."]}}